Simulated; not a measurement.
{"formula": "TiTaNbW", "space_group": "F-43m", "property": "relaxed structure and formation energy", "method": {"name": "r²SCAN", "program": "dft", "known_error": "On alloys and other crystals with few anions or none in our tests, it missed measured formation enthalpies by 0.05 eV per atom and volumes by 1.5% on average. Its competing phases and elements may have used any of our builds. Put on one zero, their energies agreed within 0.13 meV per atom in nine of ten, but about one magnetic run in fifty ended in another state."}, "notes": ["A learned potential took the relaxation's first steps, and DFT finished it. No distortion of lower symmetry was looked for, except any that an order of spins or orbitals brings, so the crystal may be unstable against one.", "The values with spin–orbit coupling rest on a further run, with no atom moved and the spins started along c. All the others leave it out.", "The hull is built from a list of measured and predicted phases of these elements, in the same method. Most of those were relaxed by a learned potential and then loosely by DFT, which in a few left the potential's cell as it was.", "In our tests the cohesive energies of 22 transition metals missed by 0.4 eV per atom on average, and a compound carries its elements' errors in proportion.", "The states at the Fermi level are averaged over about 0.1 eV.", "Our list of phases has no other structure of this formula, so none was compared.", "r²SCAN can give a metal moments that are too large, or that the real one lacks, and can choose the wrong order."], "caution": "Some of these results are doubtful; see the notes after them.", "structure": {"cell": {"a": 6.494}, "sites": [["Ti", "4a", 0, 0, 0], ["Ta", "4c", 0.25, 0.25, 0.25], ["Nb", "4d", 0.75, 0.75, 0.75], ["W", "4b", 0.5, 0.5, 0.5]], "relaxed_in": "r²SCAN", "before_relaxation": {"source": "a calculated one from the Alexandria database", "space_group": "F-43m", "cell": {"a": 6.509}, "sites": [["Ti", "4a", 0, 0, 0], ["Ta", "4c", 0.25, 0.25, 0.25], ["Nb", "4d", 0.75, 0.75, 0.75], ["W", "4b", 0.5, 0.5, 0.5]]}}, "values": {"formation_energy_eV_per_atom": -0.003, "energy_above_hull_meV_per_atom": 51, "cohesive_energy_eV_per_atom": 6.76, "band_gap_eV": 0.0, "states_at_fermi_level_per_eV_per_atom": 1.1, "unenhanced_sommerfeld_coefficient_mJ_per_K2_per_mol_of_atoms": 2.58, "density_g_per_cm3": 12.26, "volume_Å3_per_atom": 17.12, "magnetic_order": "antiferromagnetic", "kind_of_order_is_decided_in_this_method": true, "net_moment_μB_per_formula_unit": 0.0, "formation_energy_with_spin_orbit_eV_per_atom": 0.003, "band_gap_with_spin_orbit_eV": 0.0, "states_at_fermi_level_with_spin_orbit_per_eV_per_atom": 1.12, "dimensions_of_bonding": 3, "is_polar": false, "nearest_neighbours_Å": {"Ta–W": 2.81, "Ti–Nb": 2.81, "Ti–Ta": 2.81}, "neighbours": {"Ti": "4 Ta at 2.81 Å, 4 Nb at 2.81 Å and 6 W at 3.25 Å", "Ta": "4 Ti at 2.81 Å, 4 W at 2.81 Å and 6 Nb at 3.25 Å", "Nb": "4 Ti at 2.81 Å, 4 W at 2.81 Å and 6 Ta at 3.25 Å", "W": "4 Ta at 2.81 Å, 4 Nb at 2.81 Å and 6 Ti at 3.25 Å"}, "lowest_mixture_of_other_formulas": [{"formula": "TaW", "space_group": "Imma", "share_of_atoms": 0.5, "formation_energy_eV_per_atom": -0.107, "structure_is_from": "OQMD"}, {"formula": "Nb", "share_of_atoms": 0.25}, {"formula": "Ti", "share_of_atoms": 0.25}], "energy_above_that_mixture_meV_per_atom": 51}, "notes_on_the_results": {"notes": ["The formation energy is relative to ω-Ti (lower in r²SCAN than its usual form), bcc Ta, bcc Nb and bcc W.", "In its magnetic order, a distortion strains the crystal by up to 0.9%, which is averaged out in the structure that is given."]}, "run_times": {"relaxation_and_ground_state": ["The learned potential PET-MAD, first guess at the structure, which DFT may not use (4 atoms): 12 s on 4 vCPUs (AMD EPYC).", "r²SCAN single point, 5 runs: from 6 s (4 atoms, 8×8×8 k-mesh, light settings) to 18 s (8 atoms, 256 k-points, spin-polarised, light settings) on 4 vCPUs (AMD EPYC), summing to 52 s.", "r²SCAN single point, 2 runs (spin-polarised): 20 s (8 atoms, 1,728 k-points) and 23 s (16 atoms, 128 k-points, light settings) on 16 vCPUs (AMD EPYC).", "r²SCAN relaxation, 2 runs (4 atoms, 8×8×8 k-mesh, spin-polarised): 12 s (5 steps) and 15 s (4 steps) on 4 vCPUs (AMD EPYC).", "r²SCAN relaxation, 4 runs (spin-polarised): from 11 s (4 atoms, 3,456 k-points, 4 steps) to 29 s (8 atoms, 1,728 k-points, 5 steps) on 16 vCPUs (AMD EPYC), summing to 64 s.", "r²SCAN single point, 2 runs (spin-polarised, light settings): 92 s (8 atoms, 256 k-points) and 3.4 min (16 atoms, 128 k-points) on 4 vCPUs (AMD EPYC).", "r²SCAN single point with band energies (8 atoms, 1,728 k-points, bands at 180 k-points, spin-polarised): 30 s on 16 vCPUs (AMD EPYC).", "r²SCAN single point with density of states (8 atoms, 196 k-points, 1,568-point k-mesh for the density of states, spin-polarised): 14 s on 16 vCPUs (AMD EPYC).", "r²SCAN+SOC single point with density of states (8 atoms, 196 k-points, 1,568-point k-mesh for the density of states): 61 s on 16 vCPUs (AMD EPYC).", "Together these used 82 vCPU-minutes."]}}